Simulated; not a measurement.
{"formula": "NaPb2IO6", "space_group": "Fm-3m", "property": "spin–orbit splittings at the band edges", "method": {"name": "r²SCAN with spin–orbit coupling", "program": "dft", "known_error": "In our tests on 11 semiconductors with no atom heavier than tellurium, r²SCAN's split-off energies were typically 5% under the measured ones (in Carrier and Wei, arXiv:cond-mat/0403409), while its gaps are usually too narrow, and its spin splittings have had only one test against measurement (Sakano et al., arXiv:1205.3005)."}, "notes": ["The bands, and so the gap, were made self-consistent with spin–orbit coupling, with no atom moved.", "The crystal has an inversion, which with time reversal keeps every level twofold, so no band's spins are split.", "The remaining notes are on the crystal's structure and ground state.", "A real form can lie above another if it is made at high pressure or temperature. DFT can also misrank two forms, as r²SCAN puts rutile above anatase, and hcp Co above bcc.", "The gap in r²SCAN is typically 20 to 30% too narrow, by our tests.", "With spin–orbit coupling a gap in r²SCAN is usually too narrow, so it needn't be nearer the real one than the gap without."], "caution": "The crystal's structure or ground state is in some doubt; see the notes after the results.", "values": {"r²SCAN_gap_without_the_coupling_eV": 3.43, "r²SCAN_gap_with_the_coupling_eV": 3.03, "valence_top_at": "X", "conduction_bottom_at": "X", "valence_spin_splitting_meV": 0, "valence_spin_splitting_coefficient_α_eV_Å": 0, "conduction_spin_splitting_meV": 0, "conduction_spin_splitting_coefficient_α_eV_Å": 0}, "structure": {"cell": {"a": 8.165}, "sites": [["Na", "4a", 0, 0, 0], ["Pb", "8c", 0.25, 0.25, 0.25], ["I", "4b", 0.5, 0.5, 0.5], ["O", "24e", 0.2707, 0, 0]], "relaxed_in": "r²SCAN", "starting_structure": "a calculated one from the Materials Project"}, "ground_state": {"method": "r²SCAN", "program": "dft", "energy_above_hull_meV_per_atom": 31, "magnetic_order": "none"}, "notes_on_the_results": {"notes": ["Without the coupling, neither edge is a threefold level that lies clear of the other bands, so no split-off energy is given.", "The remaining notes are on the crystal's structure and ground state.", "The crystal lies 31 meV per atom above another structure of this formula, one from the Materials Project in space group P2_1/c."]}, "run_times": {"this_property": ["r²SCAN+SOC single point with band energies (10 atoms, 4×4×4 k-mesh, with a search for the band edges over many further k-points): 5 s on 16 vCPUs (AMD EPYC)."]}}